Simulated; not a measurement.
{"formula": "PmCl2F", "space_group": "R3m", "property": "band gap", "method": {"name": "HSE06, without phonons or spin–orbit coupling", "program": "our DFT code"}, "notes": ["Real 4f levels can lie within the gap, and absorb light below it.", "Coordinates of k are in the reciprocal axes of the conventional cell.", "The remaining notes are on the crystal's structure and ground state.", "Pm is calculated as trivalent, with its 4f electrons held in the core, so their moment and levels are left out. Its PAW file is pslibrary's, regenerated with an added f projector that was set by agreement with VASP."], "structure": {"cell": {"a": 4.026, "c": 19.207}, "sites": [["Pm", "3a", 0, 0, 0], ["Cl", "3a", 0, 0, 0.2413], ["Cl", "3a", 0, 0, 0.4252], ["F", "3a", 0, 0, 0.6665]], "relaxed_in": "r²SCAN+rVV10", "starting_structure": "a calculated one from the Alexandria database"}, "values": {"band_gap_eV": 5.64, "gap_type": "indirect", "valence_top_at": "Γ", "conduction_bottom_at": "zone-boundary point k = (0, 0, 1.5)", "least_direct_gap_eV": 5.87, "least_direct_gap_at": "Γ"}, "ground_state": {"method": "r²SCAN+rVV10", "program": "our DFT code", "energy_above_hull_meV_per_atom": 28, "band_gap_eV": 4.77, "magnetic_order_without_4f_moments": "none"}, "notes_on_the_results": {"on_the_method": {"known_error": "In our tests on ten ionic halides to which it gave 4 to 6 eV, HSE06 was 1.1 to 2.6 eV narrower than the measured band gap."}}, "run_times": {"this_property": ["Our DFT code, HSE06 single point with band energies (4 atoms, 64 k-points, bands at 1 k-point): 18 s on 16 vCPUs (Intel Xeon)."]}}